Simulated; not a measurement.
{"formula": "LaTa2Ir2", "space_group": "I4/mmm", "property": "electric field gradients and quadrupole couplings", "method": {"name": "r²SCAN", "program": "dft", "known_error": "These runs use's own PAW data, which differ from the ground state's."}, "notes": ["The gradients are for atoms at rest. Vzz is the tensor's principal value of largest size. A coupling is the size of eQVzz/h, for the isotope's tabulated quadrupole moment Q (Stone, IAEA, INDC(NDS)-0833, 2021).", "Spin–orbit coupling is left out, which can move the gradients at and beside Ta and Ir. In our tests it moved some heavy elements' by next to nothing, and Bi's in Bi₂Se₃ by over half."], "caution": "Some of these results are doubtful; see the notes after them.", "values": {"sites": {"La": {"Vzz_1e21_V_per_m2": 4.08, "asymmetry": 0.0, "isotope": "139La", "quadrupole_coupling_size_MHz": 20.3, "highest_NQR_line_MHz": 4.35}, "Ta": {"Vzz_1e21_V_per_m2": 17.9, "asymmetry": 0.0, "isotope": "181Ta", "quadrupole_coupling_size_MHz": 1370, "highest_NQR_line_MHz": 293}, "Ir": {"Vzz_1e21_V_per_m2": -19.8, "asymmetry": 0.0, "Vzz_axis": "along c (towards a neighbouring Ir)", "isotope": "191Ir", "quadrupole_coupling_size_MHz": 391, "highest_NQR_line_MHz": 195}}}, "structure": {"cell": {"a": 4.458, "c": 10.697}, "sites": [["La", "2a", 0, 0, 0], ["Ta", "4d", 0, 0.5, 0.25], ["Ir", "4e", 0, 0, 0.3718]], "relaxed_in": "r²SCAN", "starting_structure": "a calculated one from the Open Quantum Materials Database"}, "ground_state": {"method": "r²SCAN", "program": "dft", "energy_above_hull_meV_per_atom": 0, "magnetic_order": "none"}, "notes_on_the_results": {"notes": ["By Löwdin's projections in the DFT code, Ir's d orbitals hold 7.87 electrons, and dxy + dx²−y² − (dxz + dyz)/2 − dz² is −0.03, with z along the axis of Vzz. These counts move charge from anions to cations, so they compare only between sites with like neighbours, and to about 0.03 electron. A positive imbalance makes Vzz more positive, but uneven p orbitals, which aren't counted, often outweigh it.", "The gradient at Ir is less sure than the known error says.", "At La and Ta, a coarser mesh of k-points may change the gradient by up to a quarter, or by 0.04 × 10²¹ V/m² where it is small."]}, "run_times": {"this_property": ["r²SCAN single point with electric field gradients (5 atoms, 3,888 k-points): 46 s on 4 vCPUs (Intel Xeon).", "r²SCAN single point with electric field gradients on a coarser k-mesh as a check (5 atoms, 1,728 k-points): 51 s on 4 vCPUs (Intel Xeon).", "r²SCAN single point (5 atoms, 864 k-points): 12 s on 4 vCPUs (AMD EPYC).", "Together these used 7.3 vCPU-minutes."]}}